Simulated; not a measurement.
{"formula": "Hf2IrCu", "space_group": "P4/mmm", "property": "Mössbauer parameters", "of": {"nucleus": "193Ir"}, "method": {"name": "r²SCAN", "program": "dft", "known_error": "These runs use's own PAW data, which differ from the ground state's."}, "notes": ["Spin–orbit coupling is left out, which can move the gradients at and beside Hf and Ir. In our tests it moved some heavy elements' by next to nothing, and Bi's in Bi₂Se₃ by over half."], "values": {"sites": {"Ir": {"isomer_shift_mm_per_s": 1.79, "quadrupole_splitting_mm_per_s": 2.71, "Vzz_1e21_V_per_m2": 17.6, "asymmetry": 0, "Vzz_axis": "along c (towards a neighbouring Ir)"}}}, "structure": {"cell": {"a": 4.687, "c": 3.11}, "sites": [["Hf", "2e", 0, 0.5, 0.5], ["Ir", "1a", 0, 0, 0], ["Cu", "1c", 0.5, 0.5, 0]], "relaxed_in": "r²SCAN", "starting_structure": "a calculated one from the Alexandria database"}, "ground_state": {"method": "r²SCAN", "program": "dft", "energy_above_hull_meV_per_atom": 62, "magnetic_order": "none"}, "notes_on_the_results": {"notes": ["The parameters are for atoms at rest. Velocities are for the γ ray of 73 keV. The splitting has the sign of eQVzz, for the ground level's tabulated quadrupole moment Q of +751 mb (Stone, IAEA, INDC(NDS)-0833, 2021).", "By Löwdin's projections in the DFT code, Ir's d orbitals hold 7.92 electrons, and dxy + dx²−y² − (dxz + dyz)/2 − dz² is +0.08, with z along the axis of Vzz. These counts move charge from anions to cations, so they compare only between sites with like neighbours, and to about 0.03 electron. A positive imbalance makes Vzz more positive, but uneven p orbitals, which aren't counted, often outweigh it.", "The isomer shift is against Ir metal, from the density at the nucleus by a straight line that is fitted to the measured shifts of 7 sites. So few sites make the known error itself unsure, and five of them are complex ions, which we calculated in salts of our own choice.", "The remaining notes are on the crystal's structure and ground state.", "The crystal lies 62 meV per atom above another structure of this formula, one built by analogy with a form of Hf₂IrGa, in space group P2_1/m."]}, "run_times": {"this_property": ["r²SCAN single point with electric field gradients (4 atoms, 14,450 k-points): 96 s on 4 vCPUs (Intel Xeon).", "r²SCAN single point with electric field gradients on a coarser k-mesh as a check (4 atoms, 5,746 k-points): 96 s on 4 vCPUs (Intel Xeon).", "r²SCAN single point (4 atoms, 2,940 k-points): 36 s on 4 vCPUs (Intel Xeon).", "Together these used 15 vCPU-minutes."]}}